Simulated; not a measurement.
{"formula": "AuScS2", "space_group": "C2/c", "property": "spin–orbit splittings at the band edges", "method": {"name": "r²SCAN with spin–orbit coupling", "program": "dft", "known_error": "In our tests on 11 semiconductors with no atom heavier than tellurium, r²SCAN's split-off energies were typically 5% under the measured ones (in Carrier and Wei, arXiv:cond-mat/0403409), while its gaps are usually too narrow, and its spin splittings have had only one test against measurement (Sakano et al., arXiv:1205.3005)."}, "notes": ["The bands, and so the gap, were made self-consistent with spin–orbit coupling, with no atom moved.", "The crystal has an inversion, which with time reversal keeps every level twofold, so no band's spins are split.", "Coordinates of k are in the reciprocal axes of the conventional cell.", "The remaining notes are on the crystal's structure and ground state.", "The gap in r²SCAN is typically 20 to 30% too narrow, by our tests."], "values": {"r²SCAN_gap_without_the_coupling_eV": 1.18, "r²SCAN_gap_with_the_coupling_eV": 1.1, "valence_top_at": "near k = (0.03, 0.39, 0)", "conduction_bottom_at": "zone-boundary point k = (0.5, 0.5, −0.5)", "valence_spin_splitting_meV": 0, "valence_spin_splitting_coefficient_α_eV_Å": 0, "conduction_spin_splitting_meV": 0, "conduction_spin_splitting_coefficient_α_eV_Å": 0}, "structure": {"cell": {"a": 14.411, "b": 3.81, "c": 6.594, "beta": 105.76}, "sites": [["Au", "4a", 0, 0, 0], ["Sc", "4c", 0.25, 0.25, 0], ["S", "8f", 0.1519, 0.2444, 0.6105]], "relaxed_in": "r²SCAN", "starting_structure": "a calculated one from the Alexandria database"}, "ground_state": {"method": "r²SCAN", "program": "dft", "energy_above_hull_meV_per_atom": 43, "magnetic_order": "none"}, "notes_on_the_results": {"notes": ["Without the coupling, neither edge is a threefold level that lies clear of the other bands, so no split-off energy is given."]}, "run_times": {"this_property": ["r²SCAN+SOC single point with band energies (8 atoms, 60 k-points, with a search for the band edges over many further k-points): 8 s on 16 vCPUs (AMD EPYC)."]}}